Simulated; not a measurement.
{"film": "amorphous In–Ga–Zn oxide (In:Ga:Zn = 2:3:1)", "defect": "one added H", "method": "Plane-wave PAW DFT in VASP 6.6.1, with the potentials In_d, Ga_d_GW, Zn, O and H, at 450 eV, in a periodic amorphous cell of about 72 metal atoms, made self-consistent at the one k-point (¼, ¼, ¼). Each run begins with a rough one in PBEsol, which in a charged cell gives a BRMIX warning, as it starts from neutral atoms. Every run is a single point at a structure that r²SCAN relaxed in our DFT code, in a cell that a learned potential had quenched. A defect's structure is a minimum from a search about one site. It needn't be the lowest there, nor its charge the stable one. The cell has one defect for about 100 O, and a uniform background cancels any charge. Its O are matched to the perfect film's by the least movement, which also names any vacant site, and a distance from the defect is from the nearest of that site and its H. r²SCAN and LAK are meta-GGAs, and HSE06 is a screened hybrid. A shift is a core electron's binding energy, as XPS sees it, less its element's mean in the perfect cell. An initial-state shift has no hole, and is that of the depth of r²SCAN's 1s level, for the metals too. A shift with the hole comes from the cost in total energy of taking an electron from one atom's O 1s, In 3d, Ga 2p or Zn 2p shell and out of the cell, while the valence electrons relax, without spin, and the atoms and the other core electrons are held. That cost less the 1s level's depth is set against its mean over eight O, or two atoms of that metal, drawn at random from the perfect cell, and the difference is added to the initial-state shift. A defect's cell is aligned with the perfect one on the levels of the half of the atoms that lie furthest from the defect. The atoms described are any hydroxyl's O, the nearest metal to any H on metal and, where electrons are trapped, the nearby metal or pair of metals whose spheres gain most s electrons in r²SCAN. Beside an H, those must also match the metals that hold the electrons in our DFT code. If that leaves no O or no metal, the most changed one is added, which is that within 4 Å whose 1s level the defect moves most, up or down. In, Ga and Zn count as bonded to O within 2.65, 2.35 and 2.5 Å, and to H within 2.45, 2.2 and 2.25, and H to O within 1.3.", "film's_making": "The film is modelled by 8 cubic, periodic and stoichiometric cells of 174 atoms, with no surface and no hydrogen of their own. A learned potential cooled each from a melt, at 10 K/ps from 1,900 to 700 K, at no pressure. r²SCAN relaxed the cells to zero pressure, though a cube keeps a shear stress of about 1 GPa, and aged them: it put a vacancy (neutral, and +2) or a proton at each O, or a hydride beside each metal atom, relaxed, undid that and relaxed again, and kept any form that was over 0.04 eV lower with no O–O or metal–metal bond. A wider search can still find lower ones. A sputtered or ALD film isn't made so, and its structure may differ.", "known_errors": "An initial-state shift can have the wrong sign beside a defect: in our first 450 or so defects, r²SCAN's hole added 0.4 to 1.0 eV at a hydroxyl, and took 0.3 to 1.0 eV from a metal with trapped electrons, 0.2 ± 0.1 from a hydride's metal and 0.1 ± 0.2 from an O beside a vacancy. Beside a charged defect that was alone, with no free carriers, the shifts would be roughly 0.2 eV higher for each positive charge and lower for each negative one, which can be 100% of them, and that isn't added. The few drawn atoms leave the zero of the shifts with a hole unsure by about 0.04 eV, or 8% of a shift of 0.5 eV. In five defects' cells, a cutoff of 600 eV or four k-points moved r²SCAN's shifts by at most 0.01 eV, or 2% of their mean size. Between gases, such shifts were within about 5% of those of PySCF with all electrons, though each metal had only two or three gases. No larger cell was tried, and no second code has repeated a film.", "lab_check": "Against hydroxyls' measured O 1s shifts in eight crystalline hydroxides and oxyhydroxides, r²SCAN's were 14% (0.16 eV) off on average, mostly too small, which passes our bar of 25%. LAK's and HSE06's were 12% off. In amorphous InGaZnO₄, ZnGa₂O₄ and ZnAl₂O₄, seven separations of O 1s from a metal's line, less the same in that metal's own oxide, were 92% (0.23 eV) off in r²SCAN, which misses that bar, though the sources themselves scatter by 0.1 to 0.3 eV. The shifts of metal–metal bonds in GaSe and InSe had the right sign and were 33% too small, but are too few for a test. No shift at a vacancy or a hydride was checked.", "series": "XPS shifts: added H atoms in amorphous In–Ga–Zn oxide (In:Ga:Zn = 2:3:1)", "cell": {"name": "cell 4, site 146", "atoms_with_no_defect": "In24 Ga36 Zn12 O102", "side_Å": 13.04, "film's_density_g/cm³": 5.81}, "charge": "+1", "hydrogen_is": "a hydroxyl", "atoms_within_4_Å_of_the_defect_or_described_below,_by_their_numbers_in_this_cell,_xyz_in_Å": "H 174: 0.00 0.00 0.00; O 78: -0.44 -0.37 -0.79; O 161: 1.36 0.43 1.34; Ga 46: 0.35 0.89 -2.18; Ga 47: -1.25 -2.17 -0.24; O 124: -1.36 -1.39 1.63; O 130: 1.72 1.52 -1.10; In 17: 0.67 -1.32 2.20; O 146: 0.59 -2.74 0.47; Ga 55: -2.53 0.42 -1.27; O 172: -1.34 1.80 -1.83; O 113: -2.58 1.38 0.36; Ga 56: 2.94 0.49 0.26; In 4: -1.09 2.89 0.35; O 142: 2.91 -1.02 -0.97; O 139: -2.99 -1.35 -0.66; In 1: -2.71 0.16 2.03; O 110: 0.75 -0.58 -3.34; Ga 59: 2.22 -2.67 -0.43; O 103: -0.75 -2.91 -1.97; In 12: 1.26 1.81 3.04; O 156: -0.14 3.10 2.16; O 93: -2.12 -0.56 -3.17; Ga 33: -0.66 -1.80 -3.40", "atoms": [{"line": "O 1s of atom 78", "is": "a hydroxyl's O", "neighbours_(and_how_many_O_each_metal_has)": "Ga at 2.03 Å (5 O), Ga at 2.05 Å (6 O), Ga at 2.28 Å (6 O); H at 0.978 Å", "from_the_defect_Å": 0.98, "in_the_perfect_film": "Ga at 1.91 Å (5 O), Ga at 1.92 Å (6 O), Ga at 1.96 Å (6 O)", "moved_from_there_Å": 0.24, "initial-state_shift_in_r²SCAN_eV": 0.64, "of_which_the_change_from_the_perfect_film_eV": 1.55, "shift_with_the_hole_eV": {"r²SCAN": 1.3, "LAK": 1.44, "HSE06": 1.3}}, {"line": "Ga 2p of atom 55", "is": "the most changed metal within 4 Å", "neighbours": "O at 1.90, 1.91, 1.92, 1.98, 2.18 and 2.28 Å; nearest metal In at 2.93 Å", "from_the_defect_Å": 2.86, "in_the_perfect_film": "O at 1.92, 1.94, 1.96, 1.96, 2.04 and 2.26 Å; nearest metal Ga at 2.90 Å", "moved_from_there_Å": 0.11, "initial-state_shift_in_r²SCAN_eV": 0.29, "of_which_the_change_from_the_perfect_film_eV": 0.44, "shift_with_the_hole_eV": {"r²SCAN": 0.27, "LAK": 0.3, "HSE06": 0.25}}], "other_atoms_within_4_Å": {"columns": "the atom (and its neighbours), its distance from the defect in Å, its initial-state shift in r²SCAN, and the change in that from the perfect film, in eV", "rows": ["O 161 (In2Ga) 1.96 0.33 0.30", "Ga 46 (5 O) 2.38 0.09 0.29", "Ga 47 (6 O) 2.51 -0.05 0.28", "O 124 (In2Ga) 2.53 -0.11 0.08", "O 130 (Ga3) 2.54 -0.23 0.15", "In 17 (5 O) 2.65 0.40 0.12", "O 146 (In2Ga2) 2.84 0.70 0.01", "O 172 (In2Ga2) 2.89 0.20 0.24", "O 113 (In2Ga, was In3Ga) 2.95 0.06 0.12", "Ga 56 (5 O) 2.99 0.19 0.10", "In 4 (5 O) 3.11 0.28 0.05", "O 142 (Ga3) 3.23 0.74 -0.01", "O 139 (InGa2Zn) 3.35 0.27 0.30", "In 1 (5 O) 3.39 -0.25 0.05", "O 110 (Ga3) 3.47 0.03 0.16", "Ga 59 (4 O) 3.50 0.54 0.00", "O 103 (InGa2) 3.60 -0.37 0.16", "In 12 (5 O) 3.75 -0.17 0.14", "O 156 (In2Ga) 3.78 0.19 0.04", "O 93 (In2Ga2) 3.85 0.44 0.21", "Ga 33 (4 O) 3.90 0.09 0.15"]}, "initial-state_shifts_in_r²SCAN_of_the_cell's_101_O_other_than_a_hydroxyl's": {"mean_change_from_the_perfect_film_of_the_12_within_4_Å_eV": 0.15, "greatest_eV": {"here": 1.05, "at_the_same_sites_in_the_perfect_film": 1.05}, "number_over_+0.8_eV": {"here": 1, "at_the_same_sites_in_the_perfect_film": 1}}, "rough_addition_to_the_shifts_beside_the_defect_if_it_were_alone,_with_no_background_or_free_carriers,_as_a_point_charge_in_the_film's_calculated_static_permittivity_eV": 0.2, "mean_seconds_for_one_hole_on_16_vCPUs,_with_the_last_two_starting_from_r²SCAN's_orbitals": {"the start in PBEsol": 316, "r²SCAN": 451, "LAK": 652, "HSE06": 3754}, "run_times": ["r²SCAN ground state, with core levels and field gradients, in VASP, 2 runs (174 to 175 atoms): 546 to 665 s each on 16 vCPUs (AMD EPYC, Intel Xeon).", "single points with a core hole in r²SCAN, then LAK, then HSE06, in VASP, 2 runs (175 atoms): 4,059 to 6,287 s each on 16 vCPUs (AMD EPYC).", "LAK ground state, with core levels and field gradients, in VASP (175 atoms): 1,082 s on 16 vCPUs (AMD EPYC).", "HSE06 ground state, with core levels and field gradients, in VASP (175 atoms): 5,097 s on 16 vCPUs (AMD EPYC)."]}